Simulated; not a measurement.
{"material": "amorphous Ta₈₀Ti₁₃Si₇ oxide", "nominal_atomic_percent": {"O": 70.59, "Si": 2.06, "Ta": 23.53, "Ti": 3.82}, "how_its_cells_were_made": "The learned potential PET-MAD-S 1.6 cooled 6 melts of about 102 atoms (starting temperature 4000 to 4500 K) at 87 to 99 K/ps, with its pressure corrected to DFT's, to 45% of their starting temperature, and then to 300 K in a few ps. VASP, in r²SCAN+rVV10 without spin, then relaxed each glass's atoms and volume at 0 K. Springs kept the hot anions from pairing. So fast a quench leaves more disorder than a real glass has, and the composition may really crystallise or unmix.", "cells": 6, "density": {"method": "The volume that VASP's r²SCAN+rVV10 gave after the learned potential's quench.", "known_error": "It was 4% from the measured density (root mean square) in 45 oxide glasses and dense films.", "g_per_cm3": 6.74}, "thermal_conductivity": {"method": "Calculated by the harmonic theory of Allen and Feldman, in r²SCAN+rVV10 without spin, by our plane-wave PAW DFT code. That relaxed each cell's atoms again at its volume, to 0.003 eV/Å, and found its force constants by perturbation theory, at 500 eV and Γ. They were interpolated to 4×4×4 wavevectors, with the long-ranged forces of the Born charges. A mode's diffusivity sums its couplings to the others by the heat flux, and we gave that sum's delta function a Gaussian's standard deviation of 1.1 meV, which is four spacings of the lower half of the modes. The modes have Bose–Einstein statistics, and the structure is frozen at every temperature. Anharmonicity, the long free paths of sound waves, any electrons' heat and a film's interfaces are left out.", "known_error": "It usually reads low, and it failed its check on films. For about 55 bulk oxide glasses at room temperature, it gave a median 0.8 of the measured value, and 0.65 to 1.1 for eight in ten. About a quarter of those were measured as diffusivities, which we multiplied by our own heat capacities. For 19 oxide and nitride films the median was 0.8 too, but that range was 0.5 to 1.6, and it predicted the changes between one laboratory's films no better than assuming none. In–Zn and In–Ga–Zn oxides read 0.45 to 0.75, and no oxide of Hf or Zr could be checked. Other temperatures are nearly unchecked, and the cold values can be much lower still, as Si₃N₄'s was at 100 K.", "numerical_tests": "In tests on three to fourteen oxide cells each, other k-points, a higher cutoff or HSE06 moved the value at 300 K by under 2%. Twice the atoms moved Al₂O₃'s by 2%, and SiO₂'s by −1 ± 8%. VASP's force constants, with our own sum, agreed within 3% in two cells.", "at_300_k_w_per_m_k": 0.673, "its_standard_error_over_the_cells": 0.01, "by_cell_at_300_k_w_per_m_k": {"1": 0.71, "2": 0.653, "3": 0.652, "4": 0.628, "5": 0.705, "6": 0.688}, "thermal_diffusivity_at_300_k_mm2_per_s": 0.31, "by_temperature_w_per_m_k": {"100 K": 0.351, "150 K": 0.472, "200 K": 0.559, "250 K": 0.624, "300 K": 0.673, "400 K": 0.737, "500 K": 0.776, "600 K": 0.8}}, "minimum_thermal_conductivity": {"method": "Cahill and Pohl's formula, for comparison, with the speeds of sound from Voigt's averages of VASP's r²SCAN+rVV10 elastic constants. For those a learned potential proposed how the ions follow a strain.", "known_error": "For about 75 oxides and nitrides, the value at 300 K was a median 1.0 times the measured one, and 0.7 to 1.6 for eight in ten. Such cells' Young's moduli average about a fifth under the measured ones, so the speeds are probably a tenth low.", "longitudinal_and_transverse_speeds_km_per_s": [4.04, 2.29], "at_300_k_w_per_m_k": 0.78, "at_high_temperature_w_per_m_k": 0.83}, "thermodynamics": {"method": "Our harmonic sums over the same r²SCAN+rVV10 modes of our DFT code, at constant volume.", "known_error": "They weren't checked against measurements. They leave out anharmonicity, expansion, the glass transition and the configurational entropy.", "heat_capacity_j_per_g_k": {"100 K": 0.136, "150 K": 0.201, "200 K": 0.252, "250 K": 0.292, "300 K": 0.322, "400 K": 0.362, "500 K": 0.386, "600 K": 0.401}, "vibrational_entropy_at_300_k_j_per_k_and_mole_of_atoms": 19.6, "zero_point_energy_mev_per_atom": 74.3}, "vibrations": {"method": "Our sums over the same harmonic r²SCAN+rVV10 modes and Allen–Feldman diffusivities of our DFT code, with the cells pooled. A participation ratio is 1 where all atoms share a mode's energy equally.", "known_error": "They weren't checked against measurements. In four cells of various glasses, VASP's wavenumbers agreed within about 5 cm⁻¹ (root mean square). So small a cell describes the lowest band poorly, and overstates a localised mode's participation ratio.", "columns": ["per cent of the modes", "their mean diffusivity in mm²/s", "per cent of the conductivity at 300 K", "their mean participation ratio at Γ", "per cent of the infrared intensity at Γ, by the Born charges of every cell"], "by_wavenumber_per_cm": {"0 to 100": [10.4, 0.519, 23.7, 0.24, 0.6], "100 to 200": [16.7, 0.346, 24.6, 0.35, 4.4], "200 to 300": [16.0, 0.301, 19.0, 0.4, 10.4], "300 to 400": [13.8, 0.266, 13.0, 0.36, 13.3], "400 to 500": [11.9, 0.2, 7.4, 0.27, 11.4], "500 to 600": [7.8, 0.168, 3.4, 0.19, 14.2], "600 to 700": [8.9, 0.211, 3.9, 0.2, 24.7], "700 to 800": [4.4, 0.252, 1.9, 0.18, 10.8], "800 to 900": [4.0, 0.382, 2.0, 0.22, 5.2], "900 to 1000": [4.1, 0.222, 0.9, 0.16, 2.9], "1000 to 1100": [1.7, 0.09, 0.1, 0.07, 2.1], "1100 to 1200": [0.1, 0.007, 0.0, 0.03, 0.1]}}, "dielectric_response": {"method": "Perturbation theory in r²SCAN+rVV10 by our DFT code, on a shifted 2×2×2 mesh, with the ions' part from the harmonic modes at Γ. One soft mode can dominate that part in a cell, so these are medians over every cell.", "known_error": "These weren't themselves checked against measurements. In 356 oxide cells both constants were a median 2% above those of a method in VASP, whose static constant erred by about 25% against measured oxides. That one was 1.6 to 1.8 times too high for five of nine films with much La or Zr, and only 0.4 to 0.6 of the four highest measured constants, those of Nb₂O₅, SrTa₂O₆, LaLuO₃ and a bismuth borate.", "electronic_dielectric_constant": 4.2, "static_dielectric_constant": 18.8, "mean_born_charges_e": {"O": -2.45, "Si": 4.22, "Ta": 6.18, "Ti": 4.95}}, "run_times": ["r²SCAN+rVV10 relaxation, perturbation theory with a field and Allen–Feldman sums in our DFT code, 6 runs (102 atoms): 573 to 728 s each on 16 vCPUs (AMD EPYC)."]}